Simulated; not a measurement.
{"formula": "PbCd2Cl6", "space_group": "P-31m", "property": "refractive index and optical absorption", "method": {"name": "r²SCAN+rVV10 by independent particles, moved to HSE06's gap, without excitons, local fields, phonons or spin–orbit coupling", "program": "dft", "known_error": "In our tests on 54 crystals with direct gaps over 1.2 eV, it missed the refractive index measured below the gap by 3% on average, while Abbe numbers were about a quarter too high, and absorption near the edge was often only half the measured."}, "notes": ["If p, d or f levels of Pb form a band edge, spin–orbit coupling mixes them, which can shrink the spread between polarisations.", "The onsets share the error of HSE06's gap. In our tests on ten halides of Tl or Pb, HSE06 without spin–orbit coupling missed the measured gap by 0.3 eV on average, either way.", "In our tests on five halides of Tl or Pb, HSE06's gap with the coupling was 0.4 to 1.0 eV narrower than the measured one.", "Coordinates of k are in the reciprocal axes of the conventional cell.", "The remaining notes are on the crystal's structure and ground state.", "Without spin–orbit coupling, the gap in r²SCAN+rVV10 of a halide of Tl or Pb is typically about 10% too narrow.", "With spin–orbit coupling a gap in r²SCAN+rVV10 is usually too narrow, so it needn't be nearer the real one than the gap without."], "caution": "Some of these results are doubtful; see the notes after them.", "values": {"refractive_index_at_long_wavelengths": 1.93, "electronic_permittivity": 3.73, "refractive_index_at_589_nm": 1.99, "refractive_index_at_589_nm_by_polarisation": {"across c": 1.99, "along c": 1.98}, "birefringence_at_long_wavelengths": 0.013, "birefringence_at_589_nm": 0.013, "abbe_number": 25, "onset_of_direct_absorption_at_1_per_μm_eV": 4.55, "onset_above_band_gap_eV": 0.06, "onset_of_direct_absorption_at_10_per_μm_eV": 4.79, "direct_absorption_at_589_nm_per_μm": 0, "efficiency_of_an_ideal_solar_cell_0.5_μm_thick_by_direct_absorption_percent": 0.0}, "structure": {"cell": {"a": 6.725, "c": 6.178}, "sites": [["Pb", "1a", 0, 0, 0], ["Cd", "2d", "1/3", "2/3", 0.5], ["Cl", "6k", 0.3577, 0, 0.26]], "relaxed_in": "r²SCAN+rVV10", "starting_structure": "a calculated one from the Alexandria database"}, "ground_state": {"method": "r²SCAN+rVV10", "program": "dft", "energy_above_hull_meV_per_atom": 25, "magnetic_order": "none"}, "notes_on_the_results": {"notes": ["Every transition is moved up by 0.59 eV, which makes the least direct gap 4.55 eV, as in HSE06. The band gap in HSE06 is 4.50 eV, and without phonons nothing is absorbed between the two.", "The transition across r²SCAN+rVV10's least direct gap, at a point near k = (0.33, 0.3, 0.26), is allowed: its Kane energy 2|p|²/m is 1.18 eV, as a mean over polarisations (1.8 across c and 0.01 along c). Another strong transition lies only 0.05 eV higher, and isn't counted.", "Some polarisation reaches 1 per μm at 4.55 eV, and at 4.72 eV all of them do, a spread of 0.16 eV. By axis, it is first reached at 4.55 eV across c and 4.72 eV along c.", "Up to 12 eV, the mean ε₂, smoothed by 0.1 eV, has peaks of 5.5 at 5.9 eV, 5.1 at 6.6 eV, 3.6 at 9.7 eV and 4.0 at 10.9 eV.", "Spin–orbit coupling, which is left out, narrows the least direct gap by 0.66 eV, and may move the onsets by as much."]}, "run_times": {"this_property": ["HSE06 single point with band energies (9 atoms, 3×3×3 k-mesh, bands at 6 k-points): 8 s on 16 vCPUs (AMD EPYC).", "r²SCAN+rVV10 single point with independent-particle optics (9 atoms, 81 k-points, 92 bands, k·p interpolation between the k-points): 41 s on 4 vCPUs (Intel Xeon).", "r²SCAN+rVV10 single point with independent-particle optics (9 atoms, 81 k-points, 1 k-point for the optics, 22 empty bands): 20 s on 4 vCPUs (Intel Xeon).", "Together these used 6.2 vCPU-minutes."]}}